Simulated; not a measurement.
{"formula": "Li2USe3", "space_group": "C2/m", "property": "Bader charges", "method": {"name": "r²SCAN, with Bader's analysis of the density", "program": "our DFT code", "known_error": "In our tests on over 100 crystals, our DFT code's and VASP's mean charges of an element differed by 0.01 e in the median, and by about 0.3 e at most, in perchlorates, where our DFT code's match a calculation with all the electrons."}, "notes": ["A Bader charge is not an oxidation state: in a salt it's usually smaller, and in an alloy it also counts how the atoms share the space.", "Our own script averages the atoms' charges, and gives any maximum of the density on a bond between two like atoms of a non-metal or metalloid to those atoms.", "Electrons between the atoms, as in an electride, count as an atom's unless the density has a maximum there.", "The values leave out spin–orbit coupling.", "The remaining notes are on the crystal's structure and ground state.", "A partly filled 5f shell has several states in r²SCAN, and a calculation can end in one that is up to 0.1 eV per atom above the lowest, with another gap and another ranking of the magnetic orders.", "The ground state's moments on uranium are the spins alone, without the orbital moments that spin–orbit coupling brings. The real moments on uranium, and their order, may be quite different, or they may vanish.", "r²SCAN puts the filled 5f levels of uranium too high and the empty ones too low, which can close a gap, and then makes its magnetic order unreliable.", "r²SCAN can give a metal moments that are too large, or that the real one lacks, and can choose the wrong order."], "caution": "The crystal's structure or ground state is in some doubt; see the notes after the results.", "structure": {"cell": {"a": 7.029, "b": 12.192, "c": 6.853, "beta": 110.02}, "sites": [["Li", "2a", 0, 0, 0], ["Li", "2d", 0, 0.5, 0.5], ["Li", "4g", 0, 0.3316, 0], ["U", "4h", 0, 0.1666, 0.5], ["Se", "4i", 0.2425, 0, 0.7541], ["Se", "8j", 0.2471, 0.1699, 0.2515]], "relaxed_in": "r²SCAN", "starting_structure": "a calculated one, made by putting other elements into a structure from the Materials Project or the Crystallography Open Database and relaxing it with the learned potential PET-OMat"}, "values": {"mean_charges_e": {"Li": 0.91, "U": 1.96, "Se": -1.26}, "mean_basin_volumes_Å3": {"Li": 4.1, "U": 20.4, "Se": 36.4}}, "ground_state": {"method": "r²SCAN", "program": "our DFT code", "energy_above_hull_meV_per_atom": 0, "magnetic_order": "ferromagnetic", "kind_of_order_is_decided_in_this_method": false}, "notes_on_the_results": {"notes": ["The remaining notes are on the crystal's structure and ground state.", "The magnetic order is undecided, since the lowest states are too close to rank with confidence.", "The ground state's bands, in r²SCAN, touch or overlap only slightly, and that functional can close a real gap."]}, "run_times": {"this_property": ["Our DFT code, r²SCAN single point with Bader charges (12 atoms, 384 k-points, spin-polarised): 84 s on 16 vCPUs (AMD EPYC)."]}}